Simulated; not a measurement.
{"formula": "Bi2Te3", "space_group": "R-3m", "property": "a dopant's or impurity's charge states, levels and formation energy", "of": {"defect": "Rh on Bi's site"}, "series": ["Guests on Bi's site in Bi2Te3 (R-3m)", "Rh on Bi's site in different crystals"], "results": {"r²SCAN+rVV10": {"method": {"name": "r²SCAN+rVV10 supercell at one k-point, searched from several starting structures in PBEsol, corrected for its size, and set against HSE06's band edges, with the energies of the states that are stable or nearly so from a larger supercell of 95 atoms at four k-points", "program": "VASP 6.6.1 for the supercells and the alignment of the band edges, and our DFT code for the host's permittivities, gap in HSE06 and competing phases, with our own scripts for the search, the relaxations and the size correction", "known_error": "As it's run here, against 33 measured levels of 4d and 5d metals on a site (21 in Si or Ge), this method was 0.18 eV off on average, or 14% of the gap (35% at worst), and mostly too high, where guessing mid-gap is 26% off. Any that it didn't find in the gap (5) count as at its edge. That passed our mark. For impurities of all sorts it missed our pass mark in Ge, since it lacked over a fifth of the levels and it often mistook the change from one guest to another: 29 levels were 24% of the gap off on average, and mostly too high. The tests of the method as it's run here weren't blind: the calculation, and our rules for which values count, were refined after results on those cases had been seen, though nothing was fitted to them. Formation energies were checked only for 8 interstitial 3d metals in Si, and were 0.43 eV (16%) from measured ones on average, and mostly too low.", "formation_energies": "They are VASP's, all raised by 0.01 eV, which is our DFT code's difference from it on single points at a charge of 0, each with its own elements. That is because VASP's PAW files here are lighter."}, "values": {"host_band_gap_in_HSE06_eV": 0.84, "stable_charges": [0], "transition_levels": [], "formation_energy_with_fermi_level_at_valence_band_top_eV": {"0": 1.06, "-1": 2.08, "-2": 3.28}, "formation_energy_with_fermi_level_in_mid_gap_eV": 1.06, "growth_for_these_energies": {"favours_the_defect": "most", "chemical_potentials_from_elements_at_0_K_eV": {"Rh": -0.8, "Bi": -0.2}, "in_equilibrium_with": ["solid BiRhTe from the Materials Project", "solid RhTe₂ (structure by analogy)"]}}, "bader_charges": {"method": "Bader's partition of r²SCAN+rVV10's density in our DFT code, on VASP's structures and spins, in units of e. They are usually much smaller than formal charges.", "by_the_cell's_charge": {"0": {"guest": 0.0, "atom_that_it_replaces": 0.75, "nearest_neighbours": [{"element": "Te", "count": 6, "mean_charge": -0.39, "in_the_perfect_crystal": -0.54}]}}}, "second_code": {"method": "Our DFT code repeated the stable states in r²SCAN+rVV10 as single points on VASP's structures and spins, with its own PAW files and its own energies of the elements. It then searched each for a lower electronic state, with the spin free and the atoms held. The structures, the band edges, any change in a larger supercell and any hydrogen-like estimate are taken from the first calculation, so those aren't checked.", "formation_energy_from_the_elements_in_mid_gap": {"VASP_eV": 0.45, "dft_eV": 0.46, "difference_as_percent": 1.6}, "search_by_charge": {"0": "It found no state more than 0.05 eV lower."}}}, "HSE06": {"method": {"name": "HSE06 supercell at one k-point, with the atoms relaxed from where r²SCAN+rVV10 left them after a search in PBEsol, and corrected for its size, with r²SCAN+rVV10's changes of energy in a larger supercell of 95 atoms at four k-points", "program": "Our DFT code, after the semilocal runs in VASP 6.6.1, with our own scripts for the search, the relaxations and the size correction", "known_error": "As it's run here, against 33 measured levels of 4d and 5d metals on a site (21 in Si or Ge), this method was 0.12 eV off on average, or 10% of the gap (32% at worst), and mostly too high, where guessing mid-gap is 26% off. Any that it didn't find in the gap (6) count as at its edge. That passed our mark. For impurities of all sorts it missed our pass mark in Ge, since it lacked over a fifth of the levels and it often mistook the change from one guest to another: 30 levels were 24% of the gap off on average, and mostly too high. The tests of the method as it's run here weren't blind: the calculation, and our rules for which values count, were refined after results on those cases had been seen, though nothing was fitted to them."}, "values": {"host_band_gap_eV": 0.86, "stable_charges": [0], "transition_levels": []}}, "DD-RSH-CAM": {"method": {"name": "DD-RSH-CAM supercell at one k-point, with the atoms relaxed from where r²SCAN+rVV10 left them after a search in PBEsol, and corrected for its size, with r²SCAN+rVV10's changes of energy in a larger supercell of 95 atoms at four k-points", "program": "Our DFT code, after the semilocal runs in VASP 6.6.1, with our own scripts for the search, the relaxations and the size correction", "known_error": "As it's run here, against 31 measured levels of 4d and 5d metals on a site (21 in Si or Ge), this method was 0.17 eV off on average, or 13% of the gap (32% at worst), and mostly too high, where guessing mid-gap is 25% off. Any that it didn't find in the gap (6) count as at its edge. That passed our mark. It gave no value for 2 more. For impurities of all sorts it missed our pass mark in Ge, since it lacked over a fifth of the levels and it often mistook the change from one guest to another: 30 levels were 23% of the gap off on average, and mostly too high. The tests of the method as it's run here weren't blind: the calculation, and our rules for which values count, were refined after results on those cases had been seen, though nothing was fitted to them."}, "values": {"host_band_gap_eV": 0.7, "stable_charges": [0], "transition_levels": []}}}, "agreement": "The functionals r²SCAN+rVV10, HSE06 and DD-RSH-CAM agree that this defect stays neutral, with no donor or acceptor level. These results aren't independent: the hybrids start from r²SCAN+rVV10's structures and spins, or from each other's, and try no other charge, and r²SCAN+rVV10 takes HSE06's band edges.", "formation_energy_from_the_elements_in_mid_gap": {"about": "The guest comes from its element at 0 K, and any atom that it replaces returns to its own, so no compound limits their chemical potentials. The Fermi level is in the middle of HSE06's gap, and each method has its own lowest charge there. The elements have r²SCAN's structures and magnetic orders in each method, but for weak moments and moves worth under 0.05 eV, and any change that r²SCAN found in a larger supercell is added in each. Unless it's noted otherwise, the r²SCAN and rev-vdW-DF2 values are VASP's, shifted by our DFT code's difference from it on single points in r²SCAN. The HSE06 value comes from the same code and supercells as its levels, with no dispersion forces. The rev-vdW-DF2 value comes from single points in VASP on r²SCAN's structures and spins, at each charge within 0.5 eV of the lowest in r²SCAN. HSE06's and rev-vdW-DF2's formation energies haven't been checked against measurements. HSE06's value rests on elemental Rh, and a hybrid is poorly suited to a metal with partly filled d bands.", "r²SCAN+rVV10": {"program": "VASP, shifted towards our DFT code", "charge": 0, "energy_eV": 0.46}, "HSE06": {"program": "our DFT code", "charge": 0, "energy_eV": -0.19, "by_charge_with_fermi_level_at_valence_band_top_eV": {"0": -0.19}}, "rev-vdW-DF2": {"program": "VASP, shifted towards our DFT code", "charge": 0, "energy_eV": 0.57}, "agreement": {"on_the_sign": "they disagree", "spread_eV": 0.76, "spread_as_percent_of_the_mean_size": 187}}, "explaining_quantities": {"about": "These are for the first supercell, and the charges that came out stable, except those whose energy is only an estimate. Each functional relaxes from the last one's structure, and stops once it's predicted to gain under 8 meV more (16 in r²SCAN, after its first step), so distances may be a few hundredths of an Å off its own minimum, or still the last one's. One k-point can split bonds that should be equal, by as much as 6% for a soft centre in a narrow gap, and so a splitting of that size doesn't show a real distortion. A guest's move off its site may be false too. Orbitals are Kohn–Sham ones at the supercell's one k-point, which misses the band edges, and count from that functional's own valence-band top with no correction for the cell's charge, so they aren't transition levels. The nearest atoms needn't all be bonded.", "host_band_edges_on_r²SCAN+rVV10's_structure_with_the_mean_potentials_aligned": {"r²SCAN+rVV10": {"valence_band_top_eV": 0.0, "conduction_band_bottom_eV": 0.66}, "HSE06": {"valence_band_top_eV": -0.18, "conduction_band_bottom_eV": 0.66}}, "host_static_permittivity_in_r²SCAN_principal_values": [23.5, 102.9, 102.9], "r²SCAN+rVV10": {"moments_and_shares": "within VASP's atomic spheres", "nearest_atoms_of_the_replaced_atom_Å": {"Te": [3.05, 3.08, 3.11, 3.25, 3.27, 3.28]}, "by_charge": {"0": {"nearest_atoms_Å": {"Te": [2.69, 2.7, 2.72, 2.75, 2.77, 2.79]}, "guest_off_its_site_Å": 0.32, "largest_move_of_a_host_atom_Å": 0.6, "the_cell's_moment_μB": 0, "highest_filled_orbital": {"eV": -0.2, "percent_on_the_guest": 7}, "lowest_empty_orbital": {"eV": 0.79, "percent_on_the_guest": 32}}}}, "HSE06": {"moments_and_shares": "Hirshfeld's and Voronoi's, in our DFT code", "nearest_atoms_of_the_replaced_atom_Å": {"Te": [3.05, 3.07, 3.09, 3.25, 3.27, 3.27]}, "by_charge": {"0": {"nearest_atoms_Å": {"Te": [2.67, 2.68, 2.71, 2.74, 2.75, 2.77]}, "guest_off_its_site_Å": 0.36, "largest_move_of_a_host_atom_Å": 0.65, "the_cell's_moment_μB": 0, "highest_filled_orbital": {"eV": -0.2, "percent_on_the_guest": 2}, "lowest_empty_orbital": {"eV": 1.17, "percent_on_the_guest": 17}}}}, "DD-RSH-CAM": {"moments_and_shares": "Hirshfeld's and Voronoi's, in our DFT code", "nearest_atoms_of_the_replaced_atom_Å": {"Te": [3.05, 3.08, 3.11, 3.25, 3.27, 3.28]}, "by_charge": {"0": {"nearest_atoms_Å": {"Te": [2.68, 2.69, 2.71, 2.74, 2.76, 2.78]}, "guest_off_its_site_Å": 0.35, "largest_move_of_a_host_atom_Å": 0.65, "the_cell's_moment_μB": 0, "highest_filled_orbital": {"eV": -0.25, "percent_on_the_guest": 2}, "lowest_empty_orbital": {"eV": 0.99, "percent_on_the_guest": 16}}}}}, "structure": {"host": {"relaxed_in": "r²SCAN+rVV10", "relaxed_by": "our DFT code", "cell": {"a": 4.395, "c": 31.38}, "sites": [["Bi", "6c", 0, 0, 0.3984], ["Te", "3a", 0, 0, 0], ["Te", "6c", 0, 0, 0.2137]], "starting_structure": "a measured one from the Crystallography Open Database"}, "defect_in_r²SCAN+rVV10": {"supercell_vectors_Å": [[-10.987, 3.806, 0.0], [-2.197, 6.344, -10.46], [-2.197, -8.881, -10.46]], "the_16_nearest_atoms_from_the_guest_by_charge_Å": {"0": [["Te", -1.84, -1.07, 1.65], ["Te", 1.84, -1.06, 1.67], ["Te", -0.01, 2.12, 1.71], ["Te", -1.94, 1.14, -1.59], ["Te", 1.97, 1.18, -1.56], ["Te", 0.0, -2.28, -1.6], ["Bi", -4.34, 0.03, 0.28], ["Bi", 4.35, 0.03, 0.28], ["Bi", -2.16, -3.79, 0.28], ["Bi", 2.2, -3.77, 0.28], ["Bi", -2.2, 3.76, 0.31], ["Bi", 2.2, 3.78, 0.3], ["Bi", -2.17, -1.23, -3.82], ["Bi", 2.22, -1.25, -3.79], ["Bi", 0.01, 2.57, -3.78], ["Te", -4.38, -2.53, -1.77]]}}}, "notes": {"on all the methods": ["Charges from +2 to −2 were calculated, in a supercell of 50 atoms whose images lie 11.6 Å apart. There, at one mean-value k-point, away from Γ, VASP relaxed 57 defect structures with PBEsol, and then, with r²SCAN+rVV10, the best at each charge that the defect held. A relaxation stops, often at its first step in the second functional, once it is predicted to gain under 4 meV more in the first or 8 meV in the second (16 after its first step), and that gain is counted. One that runs out of steps may have up to 50 meV left. The size correction (after Kumagai and Oba) uses a static permittivity of 23 to 103 by axis. Of the structures in PBEsol, 20 began from random distortions, at charges of 0, −1 and −2, and two of these came to no usable end. Where PBEsol left other forms near the best there, the lowest few were relaxed in r²SCAN+rVV10 too. That stage found no clearly lower state that is counted.", "An electron that might trap itself beside it wasn't sought.", "Only the nearest neighbours are listed, so longer bonds may be left out.", "Every value leaves out spin–orbit coupling, which in r²SCAN+rVV10 narrows the host's gap by 0.60 eV (88%).", "The host was relaxed with its symmetry kept. On a coarser k-mesh that both codes took, VASP's gap with the supercell's PAW files differs from our DFT code's in HSE06 by −0.060 eV (−7.1%), and in DD-RSH-CAM by −0.023 eV (−3.4%). The conduction-band bottom is set by our DFT code's gap, so depths below it from VASP's cells would change by as much against VASP's own.", "DD-RSH-CAM's share of exact exchange comes from the electronic permittivity in r²SCAN, and wasn't made self-consistent. Fitted to the screening in the random-phase approximation on r²SCAN's bands, its inverse range is 1.16 Å⁻¹.", "Spin–orbit coupling closes the host's gap in r²SCAN, or nearly does, and may invert its bands, so that gap's change may understate how far the edges move.", "The search can still miss a lower structure. In 91 settled defects of a random sample, twelve further random starting structures at each charge that they held lowered the least energy at some Fermi level by over 0.1 eV in 11, in r²SCAN's first supercell. The median of those falls was 0.4 eV (17% of the gap), and the largest 1.9 eV. Counting unstable charges too, 27 of 424 states fell by over 0.1 eV. This record's values include no such further random structures.", "To scale any error here, 0.1 eV is 12% of this crystal's gap in HSE06. The tests and other runs of ours that the methods' notes cite mostly used earlier builds of the programs."], "on r²SCAN+rVV10": ["Aligned by the mean electrostatic potential, HSE06's valence-band top lies 0.18 eV below r²SCAN+rVV10's, and its conduction-band bottom level with r²SCAN+rVV10's, whose gap is 0.66 eV with the supercell's settings. Unless it is said below, a deep level stays put while those edges move, so its depth changes by that edge's shift.", "With r²SCAN+rVV10, VASP also relaxed the states that are stable or nearly so in a larger supercell, of 95 atoms whose images lie 15.2 Å apart, and corrected them likewise. That changed their energies by −0.36 eV at 0, −0.20 eV at −1 and +0.04 eV at −2. In that cell they and the perfect crystal were last relaxed with four k-points in place of one, which by itself changed their energies by up to 0.25 eV, except that a state with a trapped or a widely spread carrier kept one, and takes that change from a state without it. The results include those changes, while the structures are the first cell's. Any other charge takes the change of the nearest one that was repeated. Counting from the valence-band top, the first cell alone gave no level in the gap. A still larger cell might move the formation energy by up to as much again, either way.", "The defect is neutral at every Fermi level, with no level in the gap. No positive state was found to be stable in the gap (though the crossing (+2/0) lies only 0.38 eV inside the valence band). No negative state was found to be stable in the gap (though the crossing (0/−1) lies only 0.17 eV inside the conduction band).", "At a charge of 0, it has 6 Te at 2.69 to 2.79 Å, where Bi had 6 Te at 3.06 to 3.26 Å, and lies 0.3 Å off the site.", "Where Rh has a partly filled d or f shell, its levels are less sure, since r²SCAN misplaces such a shell.", "These numbers aren't settled, and are only for information. With the Fermi level at the valence-band top, the formation energy came out at 1.82 eV at a charge of +2.", "At a charge of −1 and −2, where it isn't stable, the last carriers may be the band's own, which only so small a cell holds near the defect.", "The chemical potentials rest on energies at 0 K in r²SCAN+rVV10, by our DFT code, of the elements, the host and any competing phases, each relaxed within its symmetry and searched for lower magnetic states in small cells. Those phases were picked from lists of known and predicted crystals by earlier calculations and learned potentials' estimates, so one may have been missed. Unmeasured cells that seem to be only the host with a little of the guest weren't counted.", "The potentials depend on a compound of which our lists have no measured structure. If it isn't really so stable, the defect would usually cost less."], "on HSE06": ["Our DFT code then relaxed the perfect cell and four of the defect's structures in HSE06, on the same lattice but without dispersion forces. The perfect cell's atoms moved by up to 0.03 Å, which gained 0.03 eV, and the defect's structures were given the same moves beforehand. The valence-band top and the gap of 0.86 eV are HSE06's by our DFT code for the crystal's own cell, whose atoms were relaxed likewise, but on a k-mesh and with its symmetry kept. That widened the gap by 0.02 eV.", "At each structure's end our DFT code searched for a lower electronic state, with the net spin free. The atoms were held in that search, so it can miss a state that is lower only once they have moved. For the states that count it found none more than 0.03 eV lower.", "With r²SCAN+rVV10, VASP also relaxed the states that are stable or nearly so in a larger supercell, of 95 atoms whose images lie 15.2 Å apart, and corrected them likewise. That changed their energies by −0.36 eV at 0, −0.20 eV at −1 and +0.04 eV at −2. In that cell they and the perfect crystal were last relaxed with four k-points in place of one, which by itself changed their energies by up to 0.25 eV, except that a state with a trapped or a widely spread carrier kept one, and takes that change from a state without it. HSE06 wasn't run in that cell, and its energies at those charges are given the same changes. Any other charge takes the change of the nearest one that was repeated.", "The defect is neutral at every Fermi level, with no level found in the gap. No positive state was found to be stable in the gap (though the crossing (+2/0) lies only 0.11 eV inside the valence band). No negative state was found to be stable in the gap (though the crossing (0/−1) lies only 0.17 eV inside the conduction band).", "Counting from the valence-band top, the study from r²SCAN+rVV10's energies, in HSE06's gap of 0.84 eV on r²SCAN's structure, has no level in the gap.", "At a charge of 0, it has 6 Te at 2.67 to 2.77 Å, where Bi had 6 Te at 3.05 to 3.25 Å, and lies 0.4 Å off the site.", "At a charge of +2 it can rearrange, but the best such structure that was found misses being stable by 0.22 eV where it comes nearest: it has 6 Te at 2.66 to 2.76 Å, where Bi had 6 Te at 3.05 to 3.25 Å, and lies 0.5 Å off the site, and 2 Te atoms have moved 0.8 to 1.0 Å towards the defect's site, and two Te have formed a bond of 2.71 Å.", "The defect's own relaxation in HSE06 gained 0.09 eV at +2, 0.02 eV at 0, 0.05 eV at −1 and 0.02 eV at −2.", "Where Rh has a partly filled d or f shell, its levels are less sure, since its starting structures and spins come from semilocal functionals, and a hybrid too can misplace such a shell."], "on DD-RSH-CAM": ["Our DFT code then relaxed the perfect cell and four of the defect's structures in DD-RSH-CAM, on the same lattice but without dispersion forces. The perfect cell's atoms hardly moved. The valence-band top and the gap of 0.70 eV are DD-RSH-CAM's by our DFT code for the crystal's own cell, whose atoms were relaxed likewise, but on a k-mesh and with its symmetry kept. That hardly changed the gap. DD-RSH-CAM's share of exact exchange falls from 100% at short range to 4% at long range, which is the inverse of the crystal's electronic permittivity, and is half way between at 0.4 Å.", "At each structure's end our DFT code searched for a lower electronic state, with the net spin free. The atoms were held in that search, so it can miss a state that is lower only once they have moved. For the states that count it found none more than 0.03 eV lower.", "With r²SCAN+rVV10, VASP also relaxed the states that are stable or nearly so in a larger supercell, of 95 atoms whose images lie 15.2 Å apart, and corrected them likewise. That changed their energies by −0.36 eV at 0, −0.20 eV at −1 and +0.04 eV at −2. In that cell they and the perfect crystal were last relaxed with four k-points in place of one, which by itself changed their energies by up to 0.25 eV, except that a state with a trapped or a widely spread carrier kept one, and takes that change from a state without it. DD-RSH-CAM wasn't run in that cell, and its energies at those charges are given the same changes. Any other charge takes the change of the nearest one that was repeated.", "The defect is neutral at every Fermi level, with no level found in the gap. No positive state was found to be stable in the gap (though the crossing (+2/0) lies only 0.25 eV inside the valence band). No negative state was found to be stable in the gap (though the crossing (0/−1) lies only 0.07 eV inside the conduction band).", "Counting from the valence-band top, the study from r²SCAN+rVV10's energies, in HSE06's gap of 0.8 eV, has no level in the gap.", "At a charge of 0, it has 6 Te at 2.68 to 2.78 Å, where Bi had 6 Te at 3.06 to 3.26 Å, and lies 0.3 Å off the site.", "At a charge of +2 it can rearrange, but the best such structure that was found misses being stable by 0.50 eV where it comes nearest: it has 6 Te at 2.66 to 2.77 Å, where Bi had 6 Te at 3.06 to 3.26 Å, and lies 0.5 Å off the site, and 2 Te atoms have moved 0.8 to 1.0 Å towards the defect's site, and two Te have formed a bond of 2.78 Å.", "The defect's own relaxation in DD-RSH-CAM gained 0.05 eV at +2, 0.02 eV at 0, 0.08 eV at −1 and 0.01 eV at −2.", "Where Rh has a partly filled d or f shell, its levels are less sure, since its starting structures and spins come from semilocal functionals, and a hybrid too can misplace such a shell."]}, "run_times": ["HSE06 single point, with a search for lower states, in our DFT code (50 atoms): 1,042 s on 8 vCPUs (Intel Xeon).", "HSE06 relaxation, with a search for lower states, in our DFT code, 5 runs (50 atoms): 521 to 1,524 s each on 8 vCPUs (AMD EPYC, Intel Xeon).", "HSE06 band edges of the host in our DFT code, 2 runs (5 atoms): 12 to 23 s each on 16 vCPUs (AMD EPYC, Intel Xeon).", "HSE06 relaxation of the host's own cell in our DFT code (5 atoms): 56 s on 8 vCPUs (Intel Xeon).", "DD-RSH-CAM single point, with a search for lower states, in our DFT code (50 atoms): 751 s on 8 vCPUs (Intel Xeon).", "DD-RSH-CAM relaxation, with a search for lower states, in our DFT code, 5 runs (50 atoms): 378 to 1,331 s each on 8 vCPUs (AMD EPYC, Intel Xeon).", "DD-RSH-CAM band edges of the host in our DFT code (5 atoms): 26 s on 16 vCPUs (Intel Xeon).", "DD-RSH-CAM relaxation of the host's own cell in our DFT code (5 atoms): 15 s on 8 vCPUs (AMD EPYC).", "HSE06 single point of a reference in our DFT code, 2 runs (1 to 2 atoms): 16 to 48 s each on 8 vCPUs (AMD EPYC, Intel Xeon).", "r²SCAN+rVV10 single point, with a search for lower states, in our DFT code, 2 runs (50 atoms): 75 to 95 s each on 8 vCPUs (AMD EPYC).", "r²SCAN+rVV10 single point of a reference in our DFT code, 2 runs (1 to 2 atoms): 3 to 14 s each on 8 vCPUs (AMD EPYC, Intel Xeon)."]}